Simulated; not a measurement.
{"film": "amorphous In–Ga–Zn oxide (In:Ga:Zn = 2:3:1)", "defect": "one or two trapped holes", "method": "Plane-wave PAW DFT in our DFT code, at the one k-point (¼, ¼, ¼) and at the film's own fixed lattice. r²SCAN found the structures, with the middle of a smooth cutoff at 330 eV in the searches and then at 540 eV. HSE06, DD-PBE0 and HISS are single points at those structures, at 510 eV. DD-PBE0 has 1/ε∞ = 0.282 of exact exchange, by the film's calculated ε∞, and HISS is a double range-separated hybrid. An even number of electrons was relaxed without spin, and then tested for a lower magnetic state in r²SCAN, but not in the hybrids. \"HSE06, relaxed\" is no single point, but has each structure converged again in HSE06. At each charge DFT relaxed starting structures about the site. Where a first round of those gave a form of the wanted sort, with an even number of electrons, a learned potential proposed more. The lowest form of that sort was taken, which needn't be the lowest in the cell. Where hops were searched, it then settled, step by step, into any lower minimum that it reaches with its charge kept, either over less than 0.2 eV or, if that minimum is no hop away, by a way no higher than its lowest hop. The film wasn't annealed about it. No atom comes or goes, and charge 0 is the perfect film. At +2 two O are bonded, as a peroxide. The first starts lay within about 3.5 Å of the chosen O, and were followed wherever they relaxed to. At +1 one hole is trapped, within 4.2 Å of the chosen O, and may lie on other atoms. A single hole counts as trapped if two atoms have at least 0.45 of its spin in r²SCAN, by Hirshfeld's moments. r²SCAN tends to spread a hole, and to distort the film too little about it. It may find none where a hybrid would, and the hybrids' single points may bind one too weakly. That, or a missed form, would make the correlation energy U too low. So a hole was also relaxed in HSE06 directly, with the metals pushed back from one O near the defect, and the spin set there. It began from r²SCAN's lowest minimum, or from the form with no hole, and r²SCAN's starts may include its result. In \"HSE06, relaxed\", levels and comparisons between sites take the lower of the two forms, unless that hole went over 4.2 Å away. Where it's over 0.1 eV the lower, those comparisons leave out the other methods' values that involve this charge, as a film's means always do. They leave out those values in every method where HSE06's hole didn't stay at the defect, and r²SCAN's lies over 0.2 eV above one that spread or went elsewhere. A formation energy has the Fermi level at the same method's conduction edge and has Kumagai and Oba's correction for a charge's images. A level (q/q′) is the Fermi level at which those charges' lowest forms tie. Unless they say otherwise, levels are counted from the same method's conduction edge in the perfect cell, with its atoms at rest, so a positive one is in the band. The valence edge is that cell's highest filled level, and a level under it means that the holes would rather be in the band. Two charges' forms may lie at different places, and what is calculated from both then includes the energy of that move. A site that has no such form, as one that traps nothing, has no value. Two sites that lead to one form count once. Each quantity is over the sites that have it in all the methods shown, if there are at least four, and a method that lacks over a fifth of its sites isn't shown. Any groups are by the metals about the defect's anion, or for a level or a filling about the O that was taken out.", "film's_making": "The film is modelled by 8 cubic, periodic and stoichiometric cells of 174 atoms, with no surface and no hydrogen of their own. A learned potential cooled each from a melt, at 10 K/ps from 1,900 to 700 K, at no pressure. r²SCAN relaxed the cells to zero pressure, though a cube keeps a shear stress of about 1 GPa, and aged them: it put a vacancy (neutral, and +2) or a proton at each O, or a hydride beside each metal atom, relaxed, undid that and relaxed again, and kept any form that was over 0.04 eV lower with no O–O or metal–metal bond. A wider search can still find lower ones. A sputtered or ALD film isn't made so, and its structure may differ.", "known_errors": {"levels": "At 30 sites of ten such defects in three compositions, r²SCAN's search was repeated with up to twice the starts and other random shakes. Of their 55 forms, 51 kept their energy within 0.05 eV. The other four differed by 0.3 to 0.5 eV (20 to 35% of r²SCAN's mean gap), two each way, so a search can miss a lower form. In cells four times as large, relaxed again in r²SCAN at the lower cutoff and with no new search, 55 formation energies moved by 0.13 eV, and 39 levels by 0.12 (root mean squares; both about 9% of that gap). Those of charged added O, of two holes and of two trapped electrons moved by up to 0.5. One lone hole spread further there. At the same structures, 16 r²SCAN levels differed in VASP by 0.04 eV, and 47 formation energies by 0.08 (root mean squares; 3 and 6% of that gap). From each method's conduction edge, 27 two-electron levels of added O, and of N, F or Cl in an O's place, lay on average 0.60 eV higher in r²SCAN than in the RPA with G₀W₀'s edge, and 0.42 higher in HSE06 (20 and 14% of G₀W₀'s gap). DD-PBE0's and HISS's differed from the RPA's by 2 and 4% of it (root mean squares)."}, "lab_check": {"levels": "No energy or level of this defect in an amorphous film was compared with a measurement, so those and their trends with composition are unchecked. We found no sound measured energy of a peroxide of In, Ga or Zn. In crystals, the enthalpies of making Li₂O₂, SrO₂ and BaO₂ from their metals' oxides and O₂ were compared with measured ones, at 298 K and with r²SCAN's harmonic modes. HSE06's were too high by 0.29 eV for each added O (a root mean square; 49% of their size), which misses our bar of 0.2 eV, DD-PBE0's by 49%, HISS's by 41% and r²SCAN's by 27%. HSE06's changes between metals were off by 17% of the measured changes, within our bar of 50%. In crystalline β-Ga₂O₃ a spin resonance is put down to a hole that traps itself on one O, though that is disputed. r²SCAN's search found none there, which is a miss. HSE06's direct relaxation was added after that, and so doesn't count, but traps one, with its level 0.14 eV (3% of the gap) over the valence edge. HSE06's gap of amorphous InGaZnO₄ is 21% under measured ones, and DD-PBE0's and HISS's are 8 to 9% over."}, "density_g/cm³": 5.81, "sites": "8 in 8 cells, each an O that was chosen for having the largest share of its cell's highest filled level in r²SCAN", "of_which_are_in_a_lower_form_of_their_cell,_to_which_the_defect_led,_and_needn't_be_typical": 4, "mean_gap_eV": {"r²SCAN": 1.58, "HSE06": 2.69, "DD-PBE0": 3.71, "HISS": 3.64, "HSE06, relaxed": 2.76}, "sites_with_a_form_from_r²SCAN's_search,_by_charge": {"+2": 8, "+1": 7}, "the level (+2/0) from the conduction edge, in eV": {"sites": 8, "mean": {"r²SCAN": -1.53, "HSE06": -1.71, "DD-PBE0": -2.15, "HISS": -2.17, "HSE06, relaxed": -1.74}, "standard_deviation": {"r²SCAN": 0.24, "HSE06": 0.25, "DD-PBE0": 0.25, "HISS": 0.27, "HSE06, relaxed": 0.25}, "least": {"r²SCAN": -1.82, "HSE06": -2.04, "DD-PBE0": -2.48, "HISS": -2.54, "HSE06, relaxed": -2.09}, "most": {"r²SCAN": -1.24, "HSE06": -1.39, "DD-PBE0": -1.83, "HISS": -1.8, "HSE06, relaxed": -1.44}}, "the level (+2/+1) from the conduction edge, in eV": {"sites": 7, "mean": {"HSE06, relaxed": -1.38}, "standard_deviation": {"HSE06, relaxed": 0.35}, "least": {"HSE06, relaxed": -1.9}, "most": {"HSE06, relaxed": -1.03}}, "the level (+1/0) from the conduction edge, in eV": {"sites": 7, "mean": {"HSE06, relaxed": -2.19}, "standard_deviation": {"HSE06, relaxed": 0.31}, "least": {"HSE06, relaxed": -2.84}, "most": {"HSE06, relaxed": -1.9}}, "the level (+2/0) over the valence edge, in eV": {"sites": 8, "mean": {"r²SCAN": 0.05, "HSE06": 0.98, "DD-PBE0": 1.55, "HISS": 1.47, "HSE06, relaxed": 1.02}, "standard_deviation": {"r²SCAN": 0.19, "HSE06": 0.19, "DD-PBE0": 0.19, "HISS": 0.21, "HSE06, relaxed": 0.18}, "least": {"r²SCAN": -0.23, "HSE06": 0.69, "DD-PBE0": 1.26, "HISS": 1.12, "HSE06, relaxed": 0.75}, "most": {"r²SCAN": 0.33, "HSE06": 1.26, "DD-PBE0": 1.82, "HISS": 1.76, "HSE06, relaxed": 1.3}}, "the level (+2/+1) over the valence edge, in eV": {"sites": 7, "mean": {"HSE06, relaxed": 1.41}, "standard_deviation": {"HSE06, relaxed": 0.35}, "least": {"HSE06, relaxed": 0.95}, "most": {"HSE06, relaxed": 1.8}}, "the level (+1/0) over the valence edge, in eV": {"sites": 7, "mean": {"HSE06, relaxed": 0.59}, "standard_deviation": {"HSE06, relaxed": 0.24}, "least": {"HSE06, relaxed": 0.11}, "most": {"HSE06, relaxed": 0.8}}, "the correlation energy U, which is the second electron's level less the first's, in eV": {"sites": 7, "mean": {"HSE06, relaxed": -0.82}, "standard_deviation": {"HSE06, relaxed": 0.46}, "least": {"HSE06, relaxed": -1.69}, "most": {"HSE06, relaxed": -0.34}}, "the formation energy at charge +2, in eV": {"sites": 8, "mean": {"r²SCAN": 3.06, "HSE06": 3.42, "DD-PBE0": 4.3, "HISS": 4.34, "HSE06, relaxed": 3.48}, "standard_deviation": {"r²SCAN": 0.48, "HSE06": 0.49, "DD-PBE0": 0.5, "HISS": 0.53, "HSE06, relaxed": 0.5}, "least": {"r²SCAN": 2.47, "HSE06": 2.79, "DD-PBE0": 3.65, "HISS": 3.61, "HSE06, relaxed": 2.87}, "most": {"r²SCAN": 3.64, "HSE06": 4.08, "DD-PBE0": 4.97, "HISS": 5.08, "HSE06, relaxed": 4.18}}, "the formation energy at charge +1, in eV": {"sites": 7, "mean": {"HSE06, relaxed": 2.19}, "standard_deviation": {"HSE06, relaxed": 0.31}, "least": {"HSE06, relaxed": 1.9}, "most": {"HSE06, relaxed": 2.84}}}